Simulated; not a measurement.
{"formula": "SrIn2As2", "space_group": "P6_3/mmc", "property": "the elastic constants, and the bulk, shear and Young's moduli", "method": {"name": "small strains, starting from the crystal as relaxed in vdW-DF-cx", "program": "VASP 6.6.1", "run_in": "vdW-DF-cx", "as_run": ["VASP strained the relaxed crystal, in vdW-DF-cx."], "in_general": "The cell is strained slightly along each independent direction, its atoms are relaxed, and the elastic constants are read from the stresses, in the ground state's own method and magnetic order. The moduli are Hill's means for a dense polycrystal at 0 K. They say how a perfect crystal gives at first, and nothing of when it yields or breaks. Our DFT code, VASP or ABINIT gives the forces and stresses, and our own scripts fit the constants to them. Outside our DFT code they also relax the atoms, and they correct VASP's stress for its cutoff."}, "notes": ["VASP strained the relaxed crystal, in vdW-DF-cx."], "structure": {"cell": {"a": 4.24, "c": 18.018}, "sites": [["Sr", "2a", 0, 0, 0], ["In", "4f", "1/3", "2/3", 0.1727], ["As", "4f", "1/3", "2/3", 0.6076]], "relaxed_in": "vdW-DF-cx", "starting_structure": "a calculated one from the Materials Project"}, "values": {"bulk_modulus_in_GPa": 48, "shear_modulus_in_GPa": 29, "Young's_modulus_in_GPa": 73}, "notes_on_the_results": {"notes": ["Elastic constants in GPa (atoms relaxed under strains of about 1%, x along a and y in the plane of a and b): C₁₁ = 89.1, C₁₂ = 26.1, C₁₃ = 28.2, C₃₃ = 87.6, C₄₄ = 27.3.", "A polycrystal, by Hill's mean: bulk modulus 47.8 GPa, shear modulus 29.4 GPa, Young's modulus 73.2 GPa, Poisson's ratio 0.24."]}, "run_times": {"this_calculation": ["The learned potential PET-OMat, finite-difference Hessian to precondition DFT's relaxation, 5 runs (10 atoms): 8 to 11 s each on 4 vCPUs (Intel Xeon), summing to 50 s.", "VASP, vdW-DF-cx relaxation in a fixed cell for the elastic constants, 5 runs (10 atoms, 784 k-points): from 13 min (2 steps) to 43 min (4 steps) on 16 vCPUs (AMD EPYC), summing to 2.3 h.", "VASP, vdW-DF-cx single point for the elastic constants (10 atoms, 784 k-points): 8.7 min on 16 vCPUs (AMD EPYC).", "Together these used 38 vCPU-hours."]}}